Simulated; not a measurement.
{"title": "Diffusion of Ni through Ag, by vacancies", "series": ["Guests in Ag, on the host's site", "Ni in elemental metals, on the host's site"], "method": "Plane-wave PAW DFT in our DFT code, in a neutral periodic cell of the ideal crystal, of fixed size, at 0 K, with no zero-point energy or spin–orbit coupling. The learned potential PET-MAD-S 1.6 proposed starting structures, and gives none of the values. r²SCAN relaxed them with quicker settings: a 2×2×2 k-mesh, a smearing of 0.2 eV, coarser grids, larger cores for a host's late metals, and plane waves that fade out around 390 eV. r²SCAN's energies are single points at those structures, on a 6×6×6 mesh (interpolated from a coarser one) with that cutoff at 510 eV and a search for lower electronic and magnetic states, and are extrapolated from a smearing of 0.1 eV to none. PBEsol, RPBE and optB86b-vdW gave single points on the coarse mesh, with spin only where r²SCAN has moments and with those structures stretched to each one's own lattice, and take r²SCAN's correction for the mesh.", "search": "The potential found 3 forms and tried 29 paths between them. r²SCAN then made 4 relaxations, screened the saddles that could matter by single points, and made 2 climbing-image elastic bands, from bent starts. No saddle's vibrations were calculated. The search allows one vacancy, within 5.3 Å of the guest, and at most one host atom on a wrong site, so it leaves out clusters of vacancies. This is diffusion through the perfect lattice, while in a real film grain boundaries are often much faster.", "definitions": "The migration barrier is the highest saddle of the lowest path found on which the guest can travel without end, over the defect's lowest form. The pair has to travel as a whole, so the vacancy must also get round the guest, or leave it and come back. A binding energy is positive where the two attract. The activation energies are the highest saddle over the lone guest on its site, with and without the cost of making the vacancy, and hold at low temperature while few guests are paired. But where a vacancy costs less than the binding energy, most guests on these sites are paired in equilibrium, so the one with equilibrium vacancies counts from the pair, and equals the migration barrier. Clusters aren't allowed for. A guest that prefers another sort of site has to pay that difference too. A removed host atom joins the host. A relaxation volume is by how much the defect would swell a free crystal, and directions are on the conventional cell's three axes.", "known_errors": "Against measurements, the main method's activation energies were 7% off on average (0.23 eV, and at worst 32% too low, for Pt in Pt) for self-diffusion in 9 metals, and 6% off on average (0.22 eV, and at worst 17% too high, for Al in Zr) for 14 solutes in Ni, W, Ti and Zr. Differences between guests in one host were off by 0.28 eV, which is 74% of their mean size, and 10 of the 11 over 0.3 eV had the right sign. That misses our mark for the differences. The barrier wasn't checked apart from the other terms. In tests, a final mesh 1.6 times as dense moved 9 barriers by 0.01 eV on average (0.4% of their size, and 0.03 eV at most), and 21 vacancies' formation energies by 0.03 eV on average (1.4% of their size, and 0.13 eV at most). Cells of twice the size moved 14 barriers by 0.09 eV on average (3.0% of their size, and 0.39 eV at most), and 12 vacancies' formation energies by 0.07 eV on average (2.3% of their size, and 0.29 eV at most). VASP in our DFT code's place moved 7 barriers by 0.01 eV on average (0.3% of their size, and 0.02 eV at most), and 4 vacancies' formation energies by 0.01 eV on average (0.3% of their size, and 0.02 eV at most). The search can miss a lower path or form. Of 53 routes that a test searched again, twice as hard and with other potentials, 4 ended with a saddle or a resting form over 0.1 eV lower, and 2 with one that much higher, by up to 23% of the barrier. Binding energies are less sure in proportion. The denser mesh moved 7 of them by 0.03 eV on average (9% of their size, and 0.06 eV at most), and the larger cells moved 10 by 0.04 eV (10%, and 0.14 eV at most).", "host": {"name": "Ag", "structure": "face-centred cubic", "space_group": "Fm-3m (225)", "r²SCAN lattice constants, Å": [4.105, 4.105, 4.105], "r²SCAN bulk modulus, GPa": 104, "supercell": "108 sites, at least 12.31 Å from their images"}, "values": {"migration barrier, eV": {"r²SCAN": 0.82, "PBEsol": 1.03, "RPBE": 0.92, "optB86b-vdW": 0.98}, "vacancy's formation energy, eV": {"r²SCAN": 0.84, "PBEsol": 0.99, "RPBE": 0.64, "optB86b-vdW": 0.95}, "activation energy with equilibrium vacancies, eV": {"r²SCAN": 1.64, "PBEsol": 2.0, "RPBE": 1.55, "optB86b-vdW": 1.91}, "binding energy of the lowest pair, eV": {"r²SCAN": 0.02, "PBEsol": 0.03, "RPBE": 0.01, "optB86b-vdW": 0.02}, "activation energy at a fixed concentration of vacancies, eV": {"r²SCAN": 0.8, "PBEsol": 1.01, "RPBE": 0.91, "optB86b-vdW": 0.96}, "r²SCAN binding energy of a pair 5.03 Å apart, eV": -0.01, "the path's highest hop that moves the guest": {"in which": "the guest moves 3.07 Å", "its top over the lowest pair, eV": {"r²SCAN": 0.82, "PBEsol": 1.03, "RPBE": 0.92, "optB86b-vdW": 0.98}}, "directions": "That barrier is for travel in all three dimensions.", "agreement": "r²SCAN, PBEsol, RPBE and optB86b-vdW put the migration barrier from 0.82 to 1.03 eV, a spread of 26% of r²SCAN's value."}, "rates": {"about": "Each is log₁₀ of a rate in s⁻¹, as ν exp(−E/kT) with that functional's energy. ν is 2.3 THz, the frequency in a sine-shaped well of the limiting hop's r²SCAN height, length and mass. That leaves out the entropy and the number of equivalent hops, which can add two or more decades, and an error of 0.1 eV is 0.75 decades at 400 °C.", "one pair's passages over the highest saddle": {"100 °C": {"r²SCAN": 1.3, "PBEsol": -1.6, "RPBE": -0.0, "optB86b-vdW": -0.9}, "400 °C": {"r²SCAN": 6.2, "PBEsol": 4.6, "RPBE": 5.5, "optB86b-vdW": 5.0}, "800 °C": {"r²SCAN": 8.5, "PBEsol": 7.5, "RPBE": 8.0, "optB86b-vdW": 7.7}}, "one guest atom's, with equilibrium vacancies": {"100 °C": {"r²SCAN": -9.8, "PBEsol": -14.6, "RPBE": -8.5, "optB86b-vdW": -13.4}, "400 °C": {"r²SCAN": 0.1, "PBEsol": -2.6, "RPBE": 0.8, "optB86b-vdW": -1.9}, "800 °C": {"r²SCAN": 4.7, "PBEsol": 3.0, "RPBE": 5.1, "optB86b-vdW": 3.4}}}, "the lowest form, in r²SCAN": {"form": "The guest is on a site of Ag, 0.02 Å from its centre. Empty site: Ag (4.1 Å from the guest).", "guest's nearest atoms' distances, Å": {"Ag": [2.83, 2.83, 2.83, 2.83, 2.83, 2.83, 2.83, 2.83, 2.85, 2.85, 2.85, 2.85]}, "guest's Bader charge, e": 0.06, "guest's Bader volume, Å³": 13.9, "guest's moment, μB": 0.0, "relaxation volume, Å³": -12.8, "atoms around the guest (x y z from it, Å)": "Ag 0.00 -2.02 -1.99; Ag 2.00 0.01 -2.00; Ag -2.00 0.01 -2.00; Ag 1.99 -2.02 0.00; Ag -1.99 -2.02 0.00; Ag 0.00 -2.02 1.99; Ag 2.00 0.01 2.00; Ag -2.00 0.01 2.00; Ag 0.00 2.03 -2.01; Ag 2.01 2.03 0.00; Ag -2.01 2.03 0.00; Ag 0.00 2.03 2.01"}, "the highest saddle, in r²SCAN": {"on a hop in which": "the guest moves 3.07 Å", "guest's nearest atoms' distances, Å": {"Ag": [2.58, 2.58, 2.59, 2.59, 3.05, 3.05, 3.12, 3.12]}, "guest's Bader charge, e": 0.21, "guest's Bader volume, Å³": 16.8, "guest's moment, μB": 1.04, "relaxation volume, Å³": -7.4, "guest's moment in the other methods, μB": {"PBEsol": 0.0, "RPBE": 0.53, "optB86b-vdW": 0.14}, "atoms around the guest (x y z from it, Å)": "Ag 1.00 -1.00 2.15; Ag 1.00 -1.00 -2.16; Ag -1.04 1.04 2.13; Ag -1.04 1.04 -2.13; Ag 0.91 -2.91 0.00; Ag 2.91 -0.90 -0.01; Ag -2.97 0.96 0.00; Ag -0.96 2.97 0.00"}, "path": {"about": "Energies here are r²SCAN's with the quicker settings, over form A, which is the lowest with the final ones. These hops can be repeated without end, and each round advances the guest by 1.45 Å along [1 0 -1] on average.", "forms": {"A": {"energy, eV": 0.0, "form": "The guest is on a site of Ag, 0.02 Å from its centre. Empty site: Ag (4.1 Å from the guest)."}, "B": {"energy, eV": 0.09, "form": "The guest is on a site of Ag, 0.08 Å from its centre. Empty site: Ag (3.0 Å from the guest)."}}, "hops": [{"from": "B", "to": "B", "in which": "the guest moves 3.07 Å"}, {"from": "B", "to": "B", "in which": "an atom of Ag moves 2.65 Å", "top, eV": 0.48}]}, "run_times": ["r²SCAN relaxation of the perfect supercell, in our DFT code (108 atoms): 87 s on 16 vCPUs (AMD EPYC).", "r²SCAN single points at the full cutoff, on the fine mesh with a search for lower electronic states, and on the coarse mesh, in our DFT code, 7 runs (107 to 108 atoms): 41 to 140 s each on one H100.", "single points in PBEsol, RPBE, optB86b-vdW, in our DFT code, 4 runs (107 to 108 atoms): 11 to 70 s each on one H100.", "relaxations of a reference crystal or molecule in each functional, in our DFT code, 4 runs (1 atoms): 7 to 18 s each on 8 vCPUs (AMD EPYC).", "a search for forms and paths with the learned potential PET-MAD-S 1.6, which only proposes structures (107 atoms): 625 s on 8 vCPUs (AMD EPYC).", "a stretch of the search for the lowest path, which is many r²SCAN relaxations and elastic bands, in our DFT code (107 atoms): 229 s on one H100.", "a search for single sites' forms with the learned potential PET-MAD-S 1.6, which only proposes structures, 2 runs (107 to 108 atoms): 109 to 145 s each on 4 vCPUs (Intel Xeon).", "r²SCAN relaxations of one site, in our DFT code, 2 runs (107 to 108 atoms): 76 to 436 s each on 8 vCPUs (AMD EPYC)."]}